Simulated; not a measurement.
{"formula": "AgPuBr6", "space_group": "C2/m", "property": "band gap", "method": {"name": "HSE06, without phonons or spin–orbit coupling", "program": "dft", "known_error": "We have no test on such magnets, and in our tests on four magnetic dioxides of actinides HSE06 missed the measured gap by 0.3 eV on average."}, "notes": ["Whether the gap is direct is judged in the zone of the magnetic cell, which is 4 times as large as the crystal's primitive cell and folds its bands.", "Spin–orbit coupling, which is left out, splits a partly filled f shell, and may change this gap markedly.", "The remaining notes are on the crystal's structure and ground state.", "A partly filled 5f shell has several states in r²SCAN, and a calculation can end in one that is up to 0.1 eV per atom above the lowest, with another gap and another ranking of the magnetic orders.", "r²SCAN puts the filled 5f levels of plutonium too high and the empty ones too low, so the real gap may be much wider than r²SCAN's, as it was by 1.5 to 2 eV in our tests of three dioxides.", "r²SCAN+rVV10 can choose the wrong magnetic order, or give one to a crystal that really has none."], "caution": "The crystal's structure or ground state is in some doubt; see the notes after the results.", "structure": {"cell": {"a": 6.837, "b": 11.505, "c": 6.872, "beta": 113.26}, "sites": [["Ag", "2a", 0, 0, 0], ["Pu", "2d", 0, 0.5, 0.5], ["Br", "4i", 0.2663, 0, 0.7362], ["Br", "8j", 0.2356, 0.1696, 0.2401]], "relaxed_in": "r²SCAN+rVV10", "starting_structure": "a calculated one from the Alexandria database"}, "values": {"band_gap_eV": 0.91, "gap_type": "indirect", "least_direct_gap_eV": 1.17, "band_gap_with_spin_orbit_eV": null}, "ground_state": {"method": "r²SCAN+rVV10", "program": "dft", "energy_above_hull_meV_per_atom": 30, "band_gap_eV": 0.35, "band_gap_with_spin_orbit_eV": 0.34, "magnetic_order": "antiferromagnetic"}, "notes_on_the_results": {"notes": ["HSE06 with spin–orbit coupling isn't set up here for magnets. The change that the coupling makes in r²SCAN+rVV10 would leave a gap of 0.90 eV, but what it does to this partly filled shell there needn't hold in HSE06.", "The remaining notes are on the crystal's structure and ground state.", "The ground state's moments on plutonium are the spins alone, without the orbital moments that spin–orbit coupling brings. The real moments on plutonium, and their order, may be quite different, or they may vanish.", "The ground state's band edges weren't searched for again with spin–orbit coupling, so its gap with that may be too wide.", "A run with spin–orbit coupling can settle in several states, so it was started both afresh and from the saved density of a run without the coupling. The start from the density gives the values with the coupling, since it ended 183 meV per Pu atom below the fresh start, which had a gap of 0.06 eV. These starts can't rule out a still lower state. Each run that read the density was on the DFT code, and its time includes a repeat of the run that saved it."]}, "run_times": {"this_property": ["HSE06 single point with band energies, 2 runs (32 atoms, 9 k-points, bands at 7 k-points, spin-polarised): 23 to 28 min each on 32 vCPUs (Intel Xeon).", "PBEsol+U single point, 2 runs (32 atoms, 6 k-points, spin-polarised): 71 s to 3.1 min each on 4 vCPUs (Intel Xeon).", "PBEsol+U search for the lowest filling of the orbitals (32 atoms, 6 k-points, spin-polarised, light settings): 9.9 min on 4 vCPUs (Intel Xeon).", "Together these used 28 vCPU-hours."]}}